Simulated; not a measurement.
{"formula": "Ca2CoRh2Ir2B4", "space_group": "Fmmm", "property": "electric field gradients and quadrupole couplings", "method": {"name": "r²SCAN", "program": "dft", "known_error": "These runs use's own PAW data, which differ from the ground state's."}, "notes": ["The gradients are for atoms at rest. Vzz is the tensor's principal value of largest size. A coupling is the size of eQVzz/h, for the isotope's tabulated quadrupole moment Q (Stone, IAEA, INDC(NDS)-0833, 2021).", "Spin–orbit coupling is left out, which can move the gradients at and beside Ir. In our tests it moved some heavy elements' by next to nothing, and Bi's in Bi₂Se₃ by over half.", "The remaining notes are on the crystal's structure and ground state.", "r²SCAN puts the magnetic metals Cr, Fe and Co too low in energy beside many of their compounds, so one that has been made can seem unstable, most of all where that element is among its competing phases."], "caution": "Some of these results are doubtful; see the notes after them.", "structure": {"cell": {"a": 5.455, "b": 9.386, "c": 11.213}, "sites": [["Ca", "8i", 0, 0, 0.3618], ["Co", "4a", 0, 0, 0], ["Rh", "8e", 0.25, 0.25, 0], ["Ir", "8f", 0.25, 0.25, 0.25], ["B", "16m", 0, 0.15, 0.1307]], "relaxed_in": "r²SCAN", "starting_structure": "a calculated one from the Open Quantum Materials Database"}, "values": {"sites": {"Ca": {"Vzz_1e21_V_per_m2": -3.74, "asymmetry": 0.85, "isotope": "43Ca", "quadrupole_coupling_size_MHz": 3.69, "highest_NQR_line_MHz": 0.729}, "Co": {"Vzz_1e21_V_per_m2": -4.05, "asymmetry": 0.38, "isotope": "59Co", "quadrupole_coupling_size_MHz": 41.1, "highest_NQR_line_MHz": 8.68}, "Rh": {"Vzz_1e21_V_per_m2": 5.64, "asymmetry": 0.15}, "Ir": {"Vzz_1e21_V_per_m2": 31.8, "asymmetry": 0.41, "Vzz_axis": "along b", "isotope": "191Ir", "quadrupole_coupling_size_MHz": 627, "highest_NQR_line_MHz": 322}, "B": {"Vzz_1e21_V_per_m2": 1.01, "asymmetry": 0.73, "isotope": "11B", "quadrupole_coupling_size_MHz": 0.993, "highest_NQR_line_MHz": 0.539}}}, "ground_state": {"method": "r²SCAN", "program": "dft", "energy_above_hull_meV_per_atom": 45, "magnetic_order": "none"}, "notes_on_the_results": {"notes": ["By Löwdin's projections in the DFT code, Ir's d orbitals hold 7.85 electrons, and dxy + dx²−y² − (dxz + dyz)/2 − dz² is −0.33, with z along the axis of Vzz. These counts move charge from anions to cations, so they compare only between sites with like neighbours, and to about 0.03 electron. A positive imbalance makes Vzz more positive, but uneven p orbitals, which aren't counted, often outweigh it.", "The gradient at Ir is less sure than the known error says.", "At Ca, Co, Rh and B, a coarser mesh of k-points may change the gradient by up to a quarter, or by 0.04 × 10²¹ V/m² where it is small.", "Where the asymmetry is near 1, Vzz's sign and axis say little."]}, "run_times": {"this_property": ["r²SCAN single point with electric field gradients (11 atoms, 1,372 k-points): 70 s on 4 vCPUs (Intel Xeon).", "r²SCAN single point with electric field gradients on a coarser k-mesh as a check (11 atoms, 9×9×9 k-mesh): 49 s on 4 vCPUs (Intel Xeon).", "r²SCAN single point (11 atoms, 9×9×9 k-mesh): 14 s on 16 vCPUs (AMD EPYC).", "Together these used 12 vCPU-minutes."]}}